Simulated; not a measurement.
{"formula": "Hf4CoCu", "space_group": "P4/mmm", "property": "magnetocrystalline anisotropy and orbital moments", "method": {"name": "r²SCAN with spin–orbit coupling, in the projected form, by second variation, summed by tetrahedra", "program": "dft", "known_error": "On 20 ferromagnetic metals in our tests, given their measured structures and orders, it had the measured easy direction for 16 and the anisotropy constant within a factor of two for 10, but another order can reverse its sign. r²SCAN has no unique form for spins that can tilt. On 60 random magnets with small cells, in the DFT code but with smearing, older PAW data and coarser k-meshes, the spin–orbit part in its multicollinear form, which we trust less, differed from the projected form's by a median of 21%, and had the other sign for 6. In the projected form, second variation came within 10% of self-consistent runs for 56 of the 58 of those that had both."}, "notes": ["With so heavy an element, second variation can be a third off a self-consistent result.", "The anisotropy is for 0 K, and includes the dipolar energy. We haven't tested the orbital moments against measurements.", "An element's sites are numbered as they come in the structure.", "The remaining notes are on the crystal's structure and ground state.", "r²SCAN puts the magnetic metals Cr, Fe and Co too low in energy beside many of their compounds, so one that has been made can seem unstable, most of all where that element is among its competing phases.", "r²SCAN can give a metal moments that are too large, or that the real one lacks, and can choose the wrong order."], "values": {"anisotropy_constant_MJ_per_m3": -1.75, "anisotropy_energy_meV_per_magnetic_atom": -1.2, "easy_plane_at_right_angles_to": "c", "direction_is_clear_of_the_k_point_error": true, "spin_magnetisation_T": 0.13, "orbital_moments_μB": {"spins along c": {"Hf1": -0.001, "Hf2": -0.013, "Co": 0.055, "Cu": 0.0}, "spins along a": {"Hf1": -0.008, "Hf2": -0.014, "Co": 0.075, "Cu": 0.002}}}, "structure": {"cell": {"a": 3.164, "c": 10.918}, "sites": [["Hf", "2g", 0, 0, 0.3409], ["Hf", "2h", 0.5, 0.5, 0.1483], ["Co", "1a", 0, 0, 0], ["Cu", "1d", 0.5, 0.5, 0.5]], "relaxed_in": "r²SCAN", "starting_structure": "a calculated one from the Alexandria database"}, "ground_state": {"method": "r²SCAN", "program": "dft", "energy_above_hull_meV_per_atom": 27, "magnetic_order": "ferromagnetic"}, "notes_on_the_results": {"notes": ["Spin–orbit coupling is added to the collinear state by second variation. In r²SCAN the spin moments within atomic spheres are Hf2 −0.06, Co 1.48 μB.", "The spins lie in the plane at right angles to c. Along c they cost 1.19 meV per magnetic atom more, so K = −1.75 MJ/m³, to within about 0.11 from the k-points and how they are summed.", "In meV per magnetic atom, the energy along a less that along c is made of −1.04 from spin–orbit coupling in second variation with smearing, −0.14 from removing the smearing and −0.01 from the dipolar fields between the atoms (without a sample's shape). Half the change in each element's spin–orbit energy is Hf −0.93, Co −0.09, Cu −0.01. That splits what two elements cause together equally between them, and would add up to the first part if second order were exact.", "Orbital moments are means over a site's atoms, projected on orthogonalised (Löwdin) atomic orbitals, in second variation, and positive where parallel to the atom's spin.", "The anisotropy field 2|K|/M would be 32.6 T, but no field, magnetic hardness or energy product is given as a value where μ₀M is under 0.2 T.", "The dipolar part is summed over the spin density of the run without spin–orbit coupling. It leaves out each atom's field on itself, taking an atom to be all the points that lie nearest to it.", "In its projected form, r²SCAN sees the spin density only along the direction that is being tested, so a tilt of the spins away from that direction has no exchange field.", "The finest k-mesh has 11,664 points. The directions' energies are summed on it by tetrahedra, which have no smearing but converge more slowly with the k-mesh. The density, the spin and orbital moments and the elements' shares have a Gaussian smearing of 0.1 eV. The PAW data and the cutoff, of 561 eV, are the defaults of the DFT code."]}, "run_times": {"this_property": ["r²SCAN single point (6 atoms, 432 k-points, spin-polarised): 36 s on 4 vCPUs (Intel Xeon).", "NumPy and SciPy, dipolar sum over the spin density: 3 s on 4 vCPUs (Intel Xeon).", "r²SCAN single point with force-theorem magnetic anisotropy, continued from the converged state, 2 runs (6 atoms, 432 k-points, spin-polarised): 3.2 min (3,456-point k-mesh for the non-self-consistent bands) and 6.2 min (11,664-point k-mesh for the non-self-consistent bands) on 4 vCPUs (Intel Xeon).", "Together these used 40 vCPU-minutes."]}}